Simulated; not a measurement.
{"formula": "Bi12GeO20", "space_group": "I23", "property": "the gap in a hybrid whose share of exact exchange follows the crystal's screening", "method": {"name": "a dielectric-dependent hybrid, starting from the crystal as relaxed in r²SCAN", "program": "dft", "run_in": "DD-r²SCANH with spin–orbit coupling", "in_general": "DD-r²SCANH is r²SCAN with a share 1/ε∞ of exact exchange at every range. Elements beyond Ni bring spin–orbit coupling, except beside some lanthanides. Zero-point motion, narrowing wide gaps by up to 1 eV, is omitted. Allowing for both, over 39 solids (Riemelmoser et al., 2026, Nat. Commun. 17, 8323) its mean error was 0.1 eV for gaps under 4.5 eV and 0.4 above. HSE06 rivals it only below 2 eV. The DFT code gives the permittivity and the levels, and our own scripts find the band edges among them.", "caveats": ["This hybrid has no fitted number, but its authors chose r²SCAN as its base by agreement with measured band gaps, and this crystal may have been among those compared."]}, "notes": ["The DFT code calculated the crystal as relaxed in r²SCAN, with no atom moved, in the dielectric-dependent hybrid DD-r²SCANH, which here is r²SCAN with 17.6% exact exchange at every range.", "That share is the inverse of the electronic permittivity, which by perturbation theory in r²SCAN is 5.68."], "values": {"band_gap_by_DD-r²SCANH_in_eV": 3.76, "excess_of_the_least_direct_gap_over_the_band_gap_by_DD-r²SCANH_in_eV": 0.27, "electronic_permittivity_by_r²SCAN": 5.68}, "structure": {"cell": {"a": 10.191}, "sites": [["Bi", "24f", 0.0165, 0.1762, 0.6813], ["Ge", "2a", 0, 0, 0], ["O", "8c", 0.1003, 0.1003, 0.1003], ["O", "8c", 0.3049, 0.3049, 0.3049], ["O", "24f", 0.0127, 0.3663, 0.2515]], "relaxed_in": "r²SCAN", "starting_structure": "a measured one from the Crystallography Open Database"}, "notes_on_the_results": {"notes": ["Band gap in DD-r²SCANH, with spin–orbit coupling: 3.76 eV, indirect, from a point near k = (0.03, 0.02, 0.01) to a point near k = (0.68, 0, 0). The least direct gap is 4.04 eV, at a point near k = (0.03, 0.02, 0.01). Without the coupling the band gap is 4.11 eV. The change that the coupling makes was found on a coarser k-mesh. Here k is in the reciprocal axes of the conventional cell."]}, "run_times": {"this_calculation": ["r²SCAN DFPT permittivity and Born charges with their ground state (33 atoms, 3×3×3 k-mesh, 4×4×4 k-mesh for the field's response in a reduced basis): 6.4 min on 16 vCPUs (Intel Xeon).", "r²SCAN-based global hybrid single point with band energies, 2 runs (33 atoms): 1.9 min (2×2×2 k-mesh, bands at 2 k-points) and 3.5 min (3×3×3 k-mesh, bands at 4 k-points) on 16 vCPUs (AMD EPYC).", "r²SCAN+SOC single point with band energies (33 atoms, 3×3×3 k-mesh, with a search for the band edges over many further k-points): 13 min on 16 vCPUs (AMD EPYC).", "r²SCAN-based global hybrid+SOC single point with band energies (33 atoms, 2×2×2 k-mesh, bands at 3 k-points): 9.2 min on 32 vCPUs (AMD EPYC).", "Together these used 11 vCPU-hours."]}}